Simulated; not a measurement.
{"formula": "Sr9In4N", "space_group": "I4/m", "property": "orbital make-up of the electronic states", "method": {"name": "r²SCAN, with Löwdin's projections of the states", "program": "our DFT code", "known_error": "In our tests on 61 crystals, our DFT code and VASP agreed within 0.05 eV on a centre and 1 point on a share nine times in ten, but another choice of orbitals often changes a share by 10 to 60% of itself, and typically moves a centre by 0.1 eV, or by 0.3 for an early metal's d and 0.7 for a metal's p."}, "notes": ["Our DFT code projects the states on free atoms' orbitals, made orthogonal by Löwdin's method, and our own script averages over energy, so counts and shares are approximate."], "caution": "The crystal's structure or ground state is in some doubt; see the notes after the results.", "values": {"filled_shells": null, "shares_at_the_fermi_level_percent": null}, "structure": {"cell": {"a": 13.411, "c": 5.657}, "sites": [["Sr", "2a", 0, 0, 0], ["Sr", "8h", 0.1079, 0.3655, 0], ["Sr", "8h", 0.3335, 0.5885, 0], ["In", "8h", 0.1161, 0.7578, 0], ["N", "2b", 0, 0, 0.5]], "relaxed_in": "r²SCAN", "starting_structure": "a calculated one, made by putting other elements into a structure from the Materials Project or the Crystallography Open Database and relaxing it with the learned potential PET-OMat"}, "ground_state": {"method": "r²SCAN", "program": "our DFT code", "energy_above_hull_meV_per_atom": 26, "magnetic_order": "antiferromagnetic", "kind_of_order_is_decided_in_this_method": false}, "notes_on_the_results": {"notes": ["A run for this analysis departs from the ground state's: a moment differs by 0.18 μB. So one of the two isn't converged, or they are in different states. For that reason its figures, which follow, don't count as the crystal's values. Filled states per atom, of the shells that this analysis covers, with their centre, and in brackets their mean energies around the 10% and the 90% mark: In 5s, 1.7 electrons at −5.06 eV (−5.57 to −3.45); In 5p, 3.3 electrons at −0.83 eV (−1.96 to −0.15); N 2p, 4.9 electrons at −1.74 eV (−2.26 to −0.94). Energies are from the Fermi level, and states are counted down to −12 eV, or −17 for In 5s. A shell may have gaps between its marks, and a little weight in a distant band can pull either one far out.", "A run for this analysis departs from the ground state's: a moment differs by 0.18 μB. So one of the two isn't converged, or they are in different states. For that reason its figures, which follow, don't count as the crystal's values. States at the Fermi level, per eV and per atom of each element: Sr 4d 0.566, In 5s 0.020, In 5p 1.367 and N 2p 0.079. So the states there are 44% Sr 4d, 1% In 5s, 48% In 5p, 1% N 2p and 7% in other orbitals. The d shell of Sr is wide enough to take in part of its neighbours' states, so its share can be too high. All the states, of both spins, per eV and atom: 0.820 at the Fermi level. Below it they average 0.760 over 0.3 eV and 0.757 over 1.5 eV, and above it 0.860 and 0.505. Within 1.5 eV of the Fermi level, and averaged over about 0.1 eV, that density is highest (1.09) at −0.55 eV, and stays above half of that from −1.23 to +0.28 eV. It is lowest (0.25) at +0.60 eV.", "The remaining notes are on the crystal's structure and ground state.", "The magnetic order is undecided, since the lowest states are too close to rank with confidence. Only some starts reach its moments, and DFT often gives such a metal moments that the real one lacks, so this one's may not be real."]}, "run_times": {"this_property": ["Our DFT code, r²SCAN single point with density of states, 8 runs (28 atoms, 300-point k-mesh for the density of states, spin-polarised): from 7.4 min (63 k-points) to 20 min (160 k-points) on 16 vCPUs (AMD EPYC), summing to 90 min.", "Of these, the runs added for the analysis of the shells (methods run: r²SCAN) used 13 vCPU-hours.", "Of these, the runs added for the analysis of the Fermi level (methods run: r²SCAN) used 11 vCPU-hours.", "A calculation may also rest on runs that weren't added for it."]}}